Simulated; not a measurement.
{"formula": "Na5Sr3", "space_group": "P4/mmm", "property": "Bader charges", "method": {"name": "r²SCAN, with Bader's analysis of an all-electron density by linearised augmented plane waves (LAPW), on the structure that was relaxed by PAW", "program": "The DFT code, after a first analysis in the DFT code", "known_error": "LAPW is used since a first analysis by PAW showed a very flat density between the atoms. There a small change of the density can create, remove or multiply the electrons outside the atoms, and the DFT code warns that even a small error or strain can change an atom's charge by over 1 e. We give no figure for LAPW's own error, and these values are for one functional, one volume and one k-mesh, and for its default basis. A larger basis can still change or remove a faint maximum."}, "notes": ["Sites are numbered by element in the order of the structure's list, and are given only where an element's atoms differ by 0.05 e or more.", "A Bader charge is not an oxidation state: in a salt it's usually smaller, and in an alloy it also counts how the atoms share the space.", "Our own script averages the atoms' charges, and gives any maximum of the density on a bond between two like atoms of a non-metal or metalloid to those atoms.", "Electrons between the atoms, as in an electride, count as an atom's unless the density has a maximum there."], "structure": {"cell": {"a": 4.288, "c": 19.532}, "sites": [["Na", "1a", 0, 0, 0], ["Na", "2g", 0, 0, 0.2092], ["Na", "2h", 0.5, 0.5, 0.1072], ["Sr", "1b", 0, 0, 0.5], ["Sr", "2h", 0.5, 0.5, 0.3422]], "relaxed_in": "r²SCAN", "starting_structure": "a calculated one from the Alexandria database"}, "values": {"mean_charges_e": {"Na": 0.17, "Sr": -0.2}, "charges_of_unlike_sites_e": {"Na1": 0.19, "Na2": 0.0, "Na3": 0.32, "Sr1": 0.35, "Sr2": -0.48}, "mean_basin_volumes_Å3": {"Na": 31.7, "Sr": 64.3}, "electrons_outside_the_atoms_per_formula_unit": 0.23}, "ground_state": {"method": "r²SCAN", "program": "dft", "energy_above_hull_meV_per_atom": null, "magnetic_order": "none"}, "notes_on_the_results": {"notes": ["The density has maxima away from the nuclei, whose 0.23 electrons per formula unit belong to no atom.", "Those maxima are faint: on the way to a nearby nucleus the density falls by at most 0.00023%. The charges of a formula unit's atoms add up to the electrons outside the atoms, and so depend on them too.", "Without the faint maxima, the charge of one of Na's sites would be about 0.11 e lower, by a rough estimate that shares each maximum equally among its nearest atoms.", "A run by PAW on the same build, with a cutoff of 700 eV, has 0.23 electrons per formula unit outside the atoms, and the same charges within 0.01 e.", "The basins leave out 2% of the cell, where the density is under 0.001 electrons per bohr³ or belongs to no atom.", "The remaining notes are on the crystal's structure and ground state.", "The crystal's relaxation began in space group Cmmm with 8 atoms in the primitive cell, and ended within 0.03 Å of the higher symmetry of space group P4/mmm."]}, "run_times": {"this_property": ["r²SCAN single point with Bader charges (8 atoms, 256 k-points): 11 s on 4 vCPUs (AMD EPYC).", "r²SCAN all-electron LAPW single point with Bader charges (8 atoms, 256 k-points): 38 s on 4 vCPUs (Intel Xeon).", "r²SCAN single point with Bader charges (8 atoms, 256 k-points, 700 eV cutoff): 35 s on 4 vCPUs (Intel Xeon).", "Together these used 5.6 vCPU-minutes."]}}